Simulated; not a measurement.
{"formula": "Zr2Co3", "space_group": "Fdd2", "property": "plasma frequency and Fermi velocity", "method": {"name": "r²SCAN", "program": "The DFT code and BoltzTraP2 26.3.1", "known_error": "In our tests on 28 metals, its plasma frequencies missed the measured ones by 13% in the median and were mostly too high, most of all in the magnets Fe and FeSn, at 1.7 and 2.6 times the measured."}, "notes": ["BoltzTraP2 interpolated the bands from 2648 irreducible k-points. The sums over the Fermi surface are at 300 K, without spin–orbit coupling, averaged over magnetic domains. The plasma frequency is Drude's, unscreened. All electrons are taken to have one mean free path λ, which isn't calculated. Correlations that make electrons heavier are left out.", "These are the figures of the magnetic order that is given, and can change much with that order.", "The remaining notes are on the crystal's structure and ground state.", "r²SCAN puts the magnetic metals Cr, Fe and Co too low in energy beside many of their compounds, so one that has been made can seem unstable, most of all where that element is among its competing phases.", "r²SCAN can give a metal moments that are too large, or that the real one lacks, and can choose the wrong order."], "caution": "The crystal's structure or ground state is in some doubt; see the notes after the results.", "structure": {"cell": {"a": 9.101, "b": 13.312, "c": 5.035}, "sites": [["Zr", "16b", 0.0852, 0.2005, 0], ["Co", "8a", 0, 0, 0.2226], ["Co", "16b", 0.0761, 0.1283, 0.5085]], "relaxed_in": "r²SCAN", "starting_structure": "a calculated one from the Alexandria database"}, "values": {"plasma_frequency_eV": 1.3, "rms_fermi_velocity_1e5_m_per_s": 1.09, "resistivity_times_mean_free_path_1e-16_ohm_m2": 33.9, "lowest_plasma_frequency_eV": 1.16, "highest_plasma_frequency_eV": 1.42, "resistivity_times_mean_free_path_along_best_axis_1e-16_ohm_m2": 29.6, "resistivity_times_mean_free_path_along_worst_axis_1e-16_ohm_m2": 40.6}, "ground_state": {"method": "r²SCAN", "program": "dft", "energy_above_hull_meV_per_atom": 120, "magnetic_order": "antiferromagnetic"}, "notes_on_the_results": {"notes": ["The plasma frequency is 1.42 eV along a, 1.32 along b and 1.16 along c, with a root mean square of 1.30. On their own k-mesh, these sums have 0.83 states per eV and atom at the Fermi level.", "The resistivity times λ is 29.6 × 10⁻¹⁶ Ω m² along a, 33.4 along b and 40.6 along c, with a harmonic mean of 33.9.", "The remaining notes are on the crystal's structure and ground state.", "A non-collinear magnetic order, of which none was calculated, is likely to be lower.", "In its magnetic order, a distortion strains the crystal by up to 0.5% and shifts atoms by up to 0.05 Å, which is averaged out in the structure that is given."]}, "run_times": {"this_property": ["r²SCAN single point with band energies, 23 runs (20 atoms, 324 k-points, spin-polarised): from 2.3 min (bands at 265 k-points) to 7.3 min (bands at 243 k-points) on 16 vCPUs, summing to 97 min.", "BoltzTraP2, band interpolation and Boltzmann transport, 4 runs (20 atoms, 26 bands): from 5 s (136 irreducible k-points) to 40 s (2,648 irreducible k-points) on 4 vCPUs, summing to 59 s.", "Together these used 26 vCPU-hours."]}}